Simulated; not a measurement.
{"formula": "CuInS2", "space_group": "I-42d", "property": "the gap and the moments in a hybrid functional", "method": {"name": "a hybrid functional, starting from the crystal as relaxed in r²SCAN", "program": "dft", "settings": {"hybrid": "r2SCAN0"}, "run_in": "r²SCAN0", "as_run": ["The DFT code calculated the crystal as relaxed in r²SCAN, with no atom moved, in r²SCAN0, which has 25% exact exchange at every range, with the rest of exchange and correlation from r²SCAN."], "in_general": "Bands and any moments are made self-consistent in the hybrid from the ground state's magnetic order, with atoms held and without spin–orbit coupling. The less a crystal screens, the more exact exchange it needs. In our tests against 125 nonmagnetic solids' measured gaps, HSE06 was mostly nearer where PBE0 gave under 5 eV, which averaged 0.5 too wide. PBE0 was nearer above. Beyond 6.5 eV both fell short. The DFT code gives the levels and the moments, and our own scripts find the band edges among them."}, "notes": ["The DFT code calculated the crystal as relaxed in r²SCAN, with no atom moved, in r²SCAN0, which has 25% exact exchange at every range, with the rest of exchange and correlation from r²SCAN."], "structure": {"cell": {"a": 5.521, "c": 11.132}, "sites": [["Cu", "4a", 0, 0, 0], ["In", "4b", 0, 0, 0.5], ["S", "8d", 0.2217, 0.25, 0.125]], "relaxed_in": "r²SCAN", "starting_structure": "a measured one from the Crystallography Open Database"}, "values": {"band_gap_by_r²SCAN0_in_eV": 2.06}, "notes_on_the_results": {"notes": ["Band gap (r²SCAN0): 2.06 eV, direct, at Γ. r²SCAN's own gap is 0.36 eV, and direct."]}, "run_times": {"this_calculation": ["r²SCAN0 single point (8 atoms, 5×5×5 k-mesh): 24 s on 16 vCPUs (AMD EPYC).", "r²SCAN0 single point with band energies (8 atoms, 5×5×5 k-mesh, bands at 2 k-points): 2.6 min on 16 vCPUs (Intel Xeon).", "Together these used 47 vCPU-minutes."]}}